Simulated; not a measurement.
{"formula": "BaAuScSe2S", "space_group": "Cmcm", "property": "spin–orbit splittings at the band edges", "method": {"name": "r²SCAN with spin–orbit coupling", "program": "dft", "known_error": "In our tests on 11 semiconductors with no atom heavier than tellurium, r²SCAN's split-off energies were typically 5% under the measured ones (in Carrier and Wei, arXiv:cond-mat/0403409), while its gaps are usually too narrow, and its spin splittings have had only one test against measurement (Sakano et al., arXiv:1205.3005)."}, "notes": ["The bands, and so the gap, were made self-consistent with spin–orbit coupling, with no atom moved.", "The crystal has an inversion, which with time reversal keeps every level twofold, so no band's spins are split.", "Coordinates of k are in the reciprocal axes of the conventional cell.", "The remaining notes are on the crystal's structure and ground state.", "The gap in r²SCAN is typically 20 to 30% too narrow, by our tests."], "structure": {"cell": {"a": 4.093, "b": 13.878, "c": 10.278}, "sites": [["Ba", "4c", 0, 0.2558, 0.25], ["Au", "4c", 0, 0.5351, 0.25], ["Sc", "4a", 0, 0, 0], ["Se", "8f", 0, 0.3662, 0.5404], ["S", "4c", 0, 0.9291, 0.25]], "relaxed_in": "r²SCAN", "starting_structure": "a calculated one from the Open Quantum Materials Database"}, "values": {"r²SCAN_gap_without_the_coupling_eV": 1.13, "r²SCAN_gap_with_the_coupling_eV": 1.1, "valence_top_at": "Γ", "conduction_bottom_at": "zone-boundary point k = (0, 1, 0)", "valence_spin_splitting_meV": 0, "valence_spin_splitting_coefficient_α_eV_Å": 0, "conduction_spin_splitting_meV": 0, "conduction_spin_splitting_coefficient_α_eV_Å": 0}, "ground_state": {"method": "r²SCAN", "program": "dft", "energy_above_hull_meV_per_atom": 93, "magnetic_order": "none"}, "notes_on_the_results": {"notes": ["Without the coupling, neither edge is a threefold level that lies clear of the other bands, so no split-off energy is given."]}, "run_times": {"this_property": ["r²SCAN+SOC single point with band energies (12 atoms, 48 k-points, with a search for the band edges over many further k-points): 19 s on 16 vCPUs (AMD EPYC)."]}}